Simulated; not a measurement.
{"step": "Al(CH3)3* → Al(CH3)2* + CH3*", "covered_by": "CH3*, 6 in the cell, or 4.1 a nm²", "face": "θ-CuAl₂(001)", "about": "Part of a network of reactions for the thermal atomic layer deposition of CuAl2 on itself. The slab was cut from the crystal at rev-vdW-DF2's lattice (a = 6.044, c = 4.870 Å), and is 7.1 Å thick, with its lowest 55% of atoms held and Al outermost. In rev-vdW-DF2 it had the lowest surface energy of 29 endings of 9 low-index faces that aren't polar, each in its smallest cell, at chemical potentials midway between those of the film's equilibria with its two neighbouring solids. In rev-vdW-DF2's tests of this slab with Cl, CO and an adatom, a finer k-mesh than the energies' moved an energy of adsorption by up to 0.07 eV (5.8%), a wider cell (where the site was the same) by 0.02 eV (1.8%), and more held layers by 0.10 eV (8.0%), where the percentages are of those energies' mean size. The film is taken to be this form of the crystal, though it may grow in another, or be amorphous.", "method": "Plane-wave PAW DFT in our DFT code. rev-vdW-DF2 made the structures and vibrations, from starts that learned potentials proposed, and r²SCAN+rVV10, optB88-vdW and RPBE are single points on those structures. optB88-vdW is close kin to rev-vdW-DF2, so their agreement shows little. RPBE has no dispersion, so it binds large fragments too weakly, to the slab and to each other. A star marks what is adsorbed. Energies are electronic, with no zero-point energy unless they say so. PET-MAD ran with D3 dispersion. The slab is Al64Cu24, with its lowest 48 atoms held, in a cell of 1.46 nm² by 25 Å, with a dipole correction. Its k-mesh is 3×3 for structures and 3×3 for energies, which are extrapolated from a Gaussian smearing of 0.2 eV. Each energy had a search for lower electronic states. rev-vdW-DF2's also tested for a magnet, and the other methods have spin only where it found one. In a bond or a structure the slab's atoms are marked (s) and the layer's (l), and z is from the slab's highest atom under the layer alone. Atoms count as bonded within 1.22 times the sum of their covalent radii plus 0.1 Å, and hollows of different stacking aren't told apart. Wavenumbers are with the slab held still, so by the reduced mass the stretch of a bond to one of its atoms is too low, by up to about half where that atom is much the lighter. The layer is held still too, so the stretch of a heavy atom's bond to one of its light atoms can be several times too low. The layer's copies are spectators, and whatever the equation names is added to them. Every structure has that same count, which stay whole on the slab but are arranged anew, and its energy is taken against the layer alone, as its own search arranged it, which needn't be the lowest way. What is added can squeeze the spectators into the rest of a small cell, which can cost more than on a wide face at this coverage. Only a metal atom that is added, bare or in a complex, may bond to spectators, and not if one of its ligands is their like. Any other bond to one counts as another species, and so as another step. Whether such a layer would form, or last at a process's temperature, isn't tested here. Each reactant and product is at its lowest found, in a cell of its own with the whole layer. But Al(CH3)3* was sought by landing the free molecule, so a lower form may lie behind a barrier. A path may pass through such a form, and the values still count from the given one.", "the_layer_alone_in_rev-vdW-DF2": {"copies_by_their_bonds": {"C to 1 Al": 6}, "it_rebuilds_the_face": "It moves atoms of the slab by up to about 0.8 Å."}, "search": "The learned potential PET-MAD began 18 scans and 40 guesses with the bonds half made, tried tops in 64 further arrangements of the spectators, and refined the lowest. DFT tried 3 of its lowest paths, and a lower one may exist. Moves between sites, of the spectators too, are taken to be faster than the step.", "known_errors": ["Against 15 barriers of small molecules on Ru, Rh, Ir and NiAl, derived from measurements (three are those of functionals that match molecular beams, one of them RPBE), the mean absolute error was 0.41 eV (46% of the mean size) in rev-vdW-DF2, 0.50 (55%) in r²SCAN+rVV10, 0.35 (39%) in optB88-vdW and 0.16 (18%) in RPBE. On average rev-vdW-DF2 put the 7 from the gas 0.56 eV (77%) too low, the 5 splittings on the surface 0.29 eV (31%) too low and the 3 recombinations 0.28 eV (22%) too high. In rev-vdW-DF2, 29 differences between them of over 0.2 eV (0.87 on average) were 58% off, and 86% had the right sign. So rev-vdW-DF2 missed our pass mark (0.2 eV and 25%, with differences under 50% off and 85% right in sign). RPBE met it. Trends between faces are barely tested. No measured case had a halogen, a precursor or a large ligand, or was on Mo or a silicide.", "In all 26 whole reactions that were checked against tabulated enthalpies (of metal halides, carbonyls and RuO₄), all four methods put the way from the gaseous precursor to the film too far uphill, by a mean 1.6 to 1.9 eV a molecule (47% to 57% of the mean size). Their spread doesn't show this error, and how it's shared among the steps is unknown.", "That check is of clean faces. Among spectators only two values were checked, water's binding among O on Ru and CO's barrier to burning among O on Rh (with 0.44 of a layer, against the measured 0.5), and the mean absolute error was 0.18 eV (20% of the mean size) in rev-vdW-DF2, 0.33 (37%) in r²SCAN+rVV10, 0.18 (21%) in optB88-vdW and 0.27 (30%) in RPBE. These are too few for a pass.", "A lower arrangement may exist. A fragment that is no step's reactant has seldom had such a start.", "Of 161 random states and tops on covered faces, a search twice as long from another seed found one lower by over 0.1 eV for 29 (18%), by 1.12 eV at most, and only a higher one for 25. It found one for 1 of the 2 that had none.", "In 14 random cases with no spin in the narrower cells, VASP's r²SCAN+rVV10 gave the saddles' heights over their two ends within 0.008 eV of this program's on average (1.0% of their mean size), and 0.04 eV at worst."], "outcome": "The top is a saddle that was converged on DFT's forces, with a negative curvature along its mode. DFT relaxations from its two sides gave the structures before and after it. Those could stop at 0.05 eV/Å, so either may be a shelf and no true minimum.", "top_above_the_reactants_eV": {"covered": {"rev-vdW-DF2": 0.32, "r²SCAN+rVV10": 0.09, "optB88-vdW": 0.43, "RPBE": 0.46, "range": "0.37 eV, 114% of their mean size (0.34 eV without RPBE)"}, "clean": {"rev-vdW-DF2": 0.16, "r²SCAN+rVV10": 0.1, "optB88-vdW": 0.23, "RPBE": 0.29}}, "top_above_the_free_molecule_eV": {"covered": {"rev-vdW-DF2": -0.71, "r²SCAN+rVV10": -1.1, "optB88-vdW": -0.69, "RPBE": 0.56, "range": "1.66 eV, 217% of their mean size (0.41 eV without RPBE)", "signs": "differ, but only by RPBE's"}, "clean": {"rev-vdW-DF2": -0.82, "r²SCAN+rVV10": -1.03, "optB88-vdW": -0.8, "RPBE": 0.08}}, "rise_of_the_top_from_the_clean_face_eV": {"rev-vdW-DF2": 0.11, "r²SCAN+rVV10": -0.06, "optB88-vdW": 0.11, "RPBE": 0.47, "range": "0.53 eV, 283% of their mean size (0.17 eV without RPBE)", "signs": "differ"}, "entrance": "PET-MAD pressed the molecule through the layer onto the slab and lifted it off in several ways, and DFT relaxed only the highest point of the lowest one or two, with the height of its centre held and springs that keep its bonds from stretching far, which can raise it. A point whose layer then moved by over 0.8 Å is passed over, so the easiest way in may be lower. It lay 3.8 Å from the slab, and at -0.20 eV against the free molecule in rev-vdW-DF2. So no clear barrier over the gas was seen, but the potential may hide one further in. The layer moved by up to 0.3 Å in that relaxation, so a point further in may lie higher.", "rates": {"about": "By transition-state theory, at kT/h over the highest in free energy of the top and the two sides, with no tunnelling, diffusion or count of equivalent paths. Where two fragments meet, a constant is per site, and is to be multiplied by both coverages. The adsorbate's atoms vibrate harmonically on a rigid slab, with imaginary modes and those under 50 cm⁻¹ raised to that, which understates the entropy of what is loosely bound. They leave out the layer's own vibrations and the entropy of its arrangements. The products apart have no energy here, so no rise to them is counted.", "°C": [200, 300, 400], "forward": {"rev-vdW-DF2_zero_point_change_to_the_top_eV": 0.01, "rev-vdW-DF2_prefactor_over_the_top_at_300_°C_per_s": "3.4e+11", "log10_rate_constant_per_s": {"rev-vdW-DF2": [8.0, 8.6, 9.0], "r²SCAN+rVV10": [10.5, 10.7, 10.8], "optB88-vdW": [6.9, 7.7, 8.2], "RPBE": [6.5, 7.4, 8.0], "range": [4.0, 3.3, 2.8], "range_without_RPBE": [3.6, 3.0, 2.6]}}, "from_the_gas": {"about": "Of an ideal gas that is trapped at every collision, and then either leaves or takes this step, on 15 sites a nm². It assumes a free way to where the path begins, which may be a ready hole in the layer, so the real chance may be orders of magnitude lower.", "collisions_per_site_and_s_at_10_Pa": [9500.0, 8600.0, 8000.0], "log10_chance_per_collision_if_the_way_in_is_free": {"rev-vdW-DF2": [-0.2, -0.9, -1.6], "r²SCAN+rVV10": [0.0, 0.0, 0.0], "optB88-vdW": [-0.3, -1.1, -1.8], "RPBE": [-13.2, -12.0, -11.1], "range": [13.2, 12.0, 11.1], "range_without_RPBE": [0.3, 1.1, 1.8]}}}, "in_rev-vdW-DF2": {"apart": {"Al(CH3)3*": "Al to 2 Al; C to 1 Al", "CH3*": "C to 1 Al"}, "along_the_path": {"before": {"eV_against_the_top_on_the_structures_mesh": -0.12, "parting_Al1–C2_Å": 2.0, "bonded": "Al to 2 Al and 1 Cu; C to 1 Al"}, "top": {"eV_against_the_top_on_the_structures_mesh": 0.0, "parting_Al1–C2_Å": 2.25, "bonded": "Al to 3 Al and 1 Cu; C to 1 Al (×2)"}, "after": {"eV_against_the_top_on_the_structures_mesh": -0.19, "parting_Al1–C2_Å": 3.36, "bonded": "Al to 4 Al and 1 Cu; C to 1 Al (×2)"}}, "at_the_top": {"bonds_to_the_slab_Å": {"Al1–Cu(s)": [2.55], "Al1–Al(s)": [2.67, 2.69, 3.09], "C2–Al(s)": [2.16], "C6–Al(s)": [2.31]}, "own_bonds_Å": {"Al1–C2": 2.25, "Al1–C6": 2.1, "Al1–C10": 1.97}, "bader_charge_e": -0.3, "bader_charges_e": {"Al1": 2.05, "C2": -0.9, "C6": -0.88, "C10": -0.71}, "work_function_eV": {"the_layer_alone": 4.43, "with_it": 4.12}, "wavenumbers_cm-1": "94 113 124 130 155 167 178 181 194 238 243 295 373 449 523 578 611 622 647 661 671 1177 1190 1215 1366 1374 1379 1387 1394 1400 2897 2910 2919 2944 2959 2991 2993 3016 3029", "to_the_nearest_spectators_Å": ["H11–H(l) 2.26", "H3–H(l) 2.28", "H12–H(l) 2.31"], "structure_Å": "Al1 0.00 0.00 1.17; C2 -1.06 -1.90 1.72; H3 -1.10 -3.00 1.59; H4 -0.39 -1.80 2.58; H5 -2.07 -1.59 2.00; C6 -1.47 1.32 1.89; H7 -1.91 0.64 2.65; H8 -2.32 1.96 1.59; H9 -0.78 2.02 2.38; C10 1.38 0.15 2.57; H11 2.14 -0.64 2.53; H12 1.91 1.12 2.52; H13 0.89 0.09 3.55; Cu(s) 0.25 0.04 -1.37; Al(s) 1.23 2.21 -0.60; Al(s) -1.87 1.12 -0.37; Al(s) -0.90 -1.96 -0.44; H(l) 4.19 -1.58 2.28; H(l) 0.61 -4.36 2.26; H(l) 4.21 0.88 2.56"}}, "doubts": ["Some of these results are doubtful; see the notes after them."], "notes_on_the_results": {"doubts": ["Al(CH3)3*, with the layer, moves an atom of the slab by about 0.83 Å, so it doesn't simply lie on the face as that was cut.", "CH3*, with the layer, moves an atom of the slab by about 0.85 Å, so it doesn't simply lie on the face as that was cut.", "On a rigid slab the saddle has no imaginary mode, so its lowest one is left out of the rates.", "The top, with the layer, moves an atom of the slab by about 0.85 Å, so it doesn't simply lie on the face as that was cut."]}, "run_times": ["a search for a fragment's layers with the learned potential PET-MAD (168 atoms): 4,429 s on 16 vCPUs (AMD EPYC).", "anneals by molecular dynamics, and relaxations with a learned potential, and not DFT (112 atoms): 101 s on one shared H100.", "relaxations with a learned potential, and not DFT (112 atoms): 1 s on one shared H100.", "rev-vdW-DF2 relaxation of a slab in our DFT code, 5 runs (112 atoms): 94 to 184 s each on 16 vCPUs (AMD EPYC).", "rev-vdW-DF2 single point on a slab in our DFT code, with a search for lower electronic states, 4 runs (112 to 125 atoms): 100 to 925 s each on 16 vCPUs (AMD EPYC, Intel Xeon).", "a search for a fragment's poses with the learned potential PET-MAD (101 atoms): 683 s on 16 vCPUs (AMD EPYC).", "a search for a step's saddles with the learned potential PET-MAD, 2 runs (101 to 125 atoms): 573 to 1,618 s each on 16 vCPUs (AMD EPYC, Intel Xeon).", "a search for a fragment's poses among spectators with the learned potential PET-MAD (125 atoms): 998 s on 16 vCPUs (AMD EPYC).", "rev-vdW-DF2 search for a saddle and its ends in our DFT code, with the learned potential PET-MAD choosing the steps (125 atoms): 1,454 s on 16 vCPUs (Intel Xeon).", "r²SCAN+rVV10 single point on a slab in our DFT code, with a search for lower electronic states, 2 runs (112 to 125 atoms): 155 to 418 s each on 16 vCPUs (AMD EPYC, Intel Xeon).", "optB88-vdW single point on a slab in our DFT code, with a search for lower electronic states, 2 runs (112 to 125 atoms): 48 to 111 s each on 16 vCPUs (AMD EPYC, Intel Xeon).", "RPBE single point on a slab in our DFT code, with a search for lower electronic states, 2 runs (112 to 125 atoms): 71 to 73 s each on 16 vCPUs (Intel Xeon).", "rev-vdW-DF2 force constants of an adsorbate by finite differences in our DFT code, 3 runs (125 atoms): 637 to 680 s each on 16 vCPUs (AMD EPYC)."]}